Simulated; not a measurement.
{"formula": "Ni2IrSi", "space_group": "P4/mmm", "property": "Bader charges", "method": {"name": "r²SCAN, with Bader's analysis of the density", "program": "our DFT code", "known_error": "In our tests on over 100 crystals, our DFT code's and VASP's mean charges of an element differed by 0.01 e in the median, and by about 0.3 e at most, in perchlorates, where our DFT code's match a calculation with all the electrons."}, "notes": ["A Bader charge is not an oxidation state: in a salt it's usually smaller, and in an alloy it also counts how the atoms share the space.", "Our own script averages the atoms' charges, and gives any maximum of the density on a bond between two like atoms of a non-metal or metalloid to those atoms.", "Electrons between the atoms, as in an electride, count as an atom's unless the density has a maximum there.", "The values leave out spin–orbit coupling."], "caution": "The crystal's structure or ground state is in some doubt; see the notes after the results.", "structure": {"cell": {"a": 3.541, "c": 3.721}, "sites": [["Ni", "2e", 0, 0.5, 0.5], ["Ir", "1a", 0, 0, 0], ["Si", "1c", 0.5, 0.5, 0]], "relaxed_in": "r²SCAN", "starting_structure": "a calculated one from the Alexandria database"}, "values": {"mean_charges_e": {"Ni": 0.09, "Ir": -1.05, "Si": 0.88}, "mean_basin_volumes_Å3": {"Ni": 10.0, "Ir": 16.9, "Si": 9.7}}, "ground_state": {"method": "r²SCAN", "program": "our DFT code", "energy_above_hull_meV_per_atom": 51, "magnetic_order": "ferromagnetic"}, "notes_on_the_results": {"notes": ["The remaining notes are on the crystal's structure and ground state.", "Another structure of this formula, one from Alexandria in space group Fmmm, lies 32 meV per atom below the crystal.", "DFT often gives a metal weak moments that the real one lacks, so this one's may not be real."]}, "run_times": {"this_property": ["Our DFT code, r²SCAN single point with Bader charges (4 atoms, 4,704 k-points, spin-polarised): 2.1 min on 4 vCPUs (Intel Xeon)."]}}